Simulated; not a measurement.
{"formula": "NbPOCl8", "space_group": "Pnma", "property": "relaxed structure and formation energy", "method": {"name": "r²SCAN+rVV10", "program": "dft", "known_error": "On crystals of molecules or chains in our tests, it missed measured formation enthalpies by 0.07 eV per atom and volumes by 3% on average. Its competing phases and elements may have used any of our builds. Put on one zero, their energies agreed within 0.13 meV per atom in nine of ten, but about one magnetic run in fifty ended in another state."}, "notes": ["A learned potential took the relaxation's first steps, and DFT finished it. No distortion of lower symmetry was looked for, except any that an order of spins or orbitals brings, so the crystal may be unstable against one.", "The hull is built from a list of measured and predicted phases of these elements, in the same method. Most of those were relaxed by a learned potential and then loosely by DFT, which in a few left the potential's cell as it was.", "In our tests the cohesive energies of 22 transition metals missed by 0.4 eV per atom on average, and a compound carries its elements' errors in proportion.", "The cohesive energy is relative to free atoms, and not to free molecules.", "A label such as Cl1 counts that element's sites, in the structure's order.", "The formation energy is relative to bcc Nb, black P (measured enthalpies usually start from red P or else from white P, which lies higher), O₂ molecules and Cl₂ molecules.", "Our list of phases has no other structure of this formula, so none was compared.", "In a crystal of molecules, the gap in r²SCAN+rVV10 was typically 35 to 45% narrower than by G₀W₀ in our tests."], "structure": {"cell": {"a": 16.064, "b": 8.018, "c": 8.75}, "sites": [["Nb", "4c", 0.1447, 0.25, 0.0899], ["P", "4c", 0.0758, 0.25, 0.7114], ["O", "4c", 0.0714, 0.25, 0.8807], ["Cl", "4c", 0.019, 0.25, 0.2227], ["Cl", "4c", 0.228, 0.25, 0.3005], ["Cl", "4c", 0.2619, 0.25, 0.9216], ["Cl", "4c", 0.4629, 0.25, 0.8753], ["Cl", "8d", 0.1339, 0.0536, 0.628], ["Cl", "8d", 0.1365, 0.5382, 0.0619]], "relaxed_in": "r²SCAN+rVV10", "before_relaxation": {"source": "a calculated one from the Materials Project", "space_group": "Pnma", "cell": {"a": 16.475, "b": 8.265, "c": 9.034}, "sites": [["Nb", "4c", 0.1482, 0.25, 0.0868], ["P", "4c", 0.0777, 0.25, 0.7156], ["O", "4c", 0.0774, 0.25, 0.8791], ["Cl", "4c", 0.0229, 0.25, 0.2097], ["Cl", "4c", 0.2265, 0.25, 0.2957], ["Cl", "4c", 0.2641, 0.25, 0.927], ["Cl", "4c", 0.4663, 0.25, 0.8616], ["Cl", "8d", 0.1323, 0.06, 0.6309], ["Cl", "8d", 0.1407, 0.5314, 0.0596]]}}, "values": {"formation_energy_eV_per_atom": -1.468, "energy_above_hull_meV_per_atom": 0, "cohesive_energy_eV_per_atom": 3.62, "band_gap_eV": 2.74, "gap_is_direct": false, "least_direct_gap_eV": 2.76, "density_g_per_cm3": 2.5, "volume_Å3_per_atom": 25.61, "magnetic_order": "none", "dimensions_of_bonding": 0, "is_polar": false, "nearest_neighbours_Å": {"P–O": 1.48, "P–Cl": 1.97, "Nb–O": 2.18, "Nb–Cl": 2.28}, "neighbours": {"Nb": "1 O at 2.18 Å and 5 Cl (1 at 2.28, 3 at 2.33 and 1 at 2.39 Å) [NbOCl₅ octahedron, angles 83 to 97°]", "P": "1 O at 1.48 Å and 3 Cl at 1.97 Å", "O": "1 P at 1.48 Å and 1 Nb at 2.18 Å (P–O–Nb 144°)", "Cl1, Cl2, Cl3 and Cl6": "1 Nb at 2.28 to 2.39 Å", "Cl4 and Cl5": "1 P at 1.97 Å"}, "lowest_mixture_of_other_formulas": [{"formula": "NbPCl10", "space_group": "P-1", "share_of_atoms": 0.545, "formation_energy_eV_per_atom": -1.249, "structure_is_from": "the Materials Project"}, {"formula": "NbPO2Cl6", "space_group": "P2_1/c", "share_of_atoms": 0.455, "formation_energy_eV_per_atom": -1.704, "structure_is_by_analogy": true}], "energy_above_that_mixture_meV_per_atom": -13}, "notes_on_the_results": {"notes": ["Through its 1 O and 5 Cl, Nb shares a corner with 1 P. Through its 1 O and 3 Cl, P shares a corner with 1 Nb.", "The strongest bonds, judged by their lengths, form separate NbPOCl₈ groups, and the shortest contact between those is Cl–Cl at 3.26 Å.", "The relaxed crystal is itself among the listed phases, one from the Materials Project, and the Materials Project or the COD lists a sample in its space group.", "No moments survive from a start with parallel spins.", "The band gap is indirect, from Γ to the zone-boundary point k = (0, 0.5, 0). The least direct gap lies at a point near k = (0, 0, 0.39). Here k is in the reciprocal axes of the conventional cell."]}, "run_times": {"relaxation_and_ground_state": ["The learned potential PET-MAD, first guess at the structure, which DFT may not use (44 atoms): 15 s on 4 vCPUs (AMD EPYC).", "r²SCAN+rVV10 single point (44 atoms, 8 k-points, spin-polarised): 20 s on 16 vCPUs (Intel Xeon).", "r²SCAN+rVV10 relaxation, 2 runs (44 atoms): 27 s (8 k-points, 8 steps) and 28 s (48 k-points, 2 steps) on 16 vCPUs (Intel Xeon).", "r²SCAN+rVV10 single point with band energies, 3 runs (44 atoms, 8 k-points): from 14 s (bands at 7 k-points) to 33 s (bands at 19 k-points) on 16 vCPUs (Intel Xeon), summing to 80 s.", "Together these used 42 vCPU-minutes."]}}